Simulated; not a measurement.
{"formula": "Bi6TeO12", "space_group": "R-3", "property": "point defect", "of": {"defect": "Te on Bi's site"}, "method": {"name": "DD-RSH-CAM supercell at one k-point, with the atoms held where r²SCAN+rVV10 left them after a search in PBEsol, and corrected for its size", "program": "VASP 6.6.1, with our DFT code for the band gap and the permittivities, and pydefect 0.10.1 for the correction", "known_error": "This sort of defect wasn't checked systematically, but donors' levels deeper than 0.1 eV were 0.4 eV from measured ones on average, and anion vacancies' 0.2 eV."}, "notes": ["Charges from +1 to −1 were calculated, in a supercell of 76 atoms whose images lie 10.4 Å apart. There, at one mean-value k-point, away from Γ, VASP relaxed eleven defect structures with PBEsol, and then, with r²SCAN+rVV10, the best at each charge that the defect held. A relaxation stops, often at its first step in the second functional, once it is predicted to gain under 4 meV more in the first or 8 meV in the second, and that gain is counted. One that runs out of steps may have up to 50 meV left. The size correction (after Kumagai and Oba) uses a static permittivity of 21 to 40 by axis.", "Only the nearest neighbours are listed, so longer bonds may be left out.", "In our tests on nine oxides of Zn, Cd or main-group metals, DD-RSH-CAM's gap was always wider than the measured one, by 0.7 eV on average. So this gap may be too wide, and levels may lie nearer one edge or both than is given.", "The remaining notes are on the crystal's structure and ground state.", "Without spin–orbit coupling, a wide gap in r²SCAN+rVV10 of an oxide of Bi is typically within about 10% of the measured edge of absorption.", "With spin–orbit coupling a gap in r²SCAN+rVV10 is usually too narrow, so it needn't be nearer the real one than the gap without."], "caution": "Some of these results are doubtful; see the notes after them.", "structure": {"cell": {"a": 10.41, "c": 9.317}, "sites": [["Bi", "18f", 0.0465, 0.2393, 0.6558], ["Te", "3a", 0, 0, 0], ["O", "18f", 0.0428, 0.172, 0.8845], ["O", "18f", 0.039, 0.2019, 0.3902]], "relaxed_in": "r²SCAN+rVV10", "starting_structure": "a calculated one from the Open Quantum Materials Database"}, "values": {"host_band_gap_eV": 4.14, "stable_charges": [1, -1], "transition_levels": [{"charges": "+1/-1", "above_valence_band_eV": 2.73, "below_conduction_band_eV": 1.4}]}, "ground_state": {"method": "r²SCAN+rVV10", "program": "our DFT code", "energy_above_hull_meV_per_atom": 17, "magnetic_order": "none"}, "notes_on_the_results": {"notes": ["VASP then ran DD-RSH-CAM on three of the defect's structures and on the perfect cell, with the atoms held. Those are the states that were stable in r²SCAN or might become so, and the hybrid hasn't tested any other charge. The valence-band top is the perfect cell's highest level, moved by r²SCAN's step from its k-point to the true top, and the gap of 4.1 eV is DD-RSH-CAM's by our DFT code. These values leave out spin–orbit coupling, which narrows the ground state's gap by 0.23 eV. DD-RSH-CAM's share of exact exchange falls from 100% at short range to 18% at long range, which is the inverse of the crystal's electronic permittivity, and is half way between at 0.4 Å.", "As the Fermi level rises through the gap, the defect's charge goes from +1 to −1. (+1/−1) lies 2.73 eV above the valence-band top and 1.40 eV below the conduction-band bottom. It takes more than one electron at once (negative U), and there the charge 0 lies 0.66 eV higher.", "Counting from the valence-band top, the study from r²SCAN+rVV10's energies, in HSE06's gap of 3.5 eV, has (+1/−1) at 2.16 eV. That puts (+1/−1) 1.37 eV below HSE06's conduction-band bottom.", "At a charge of +1, it has 4 O at 1.90 to 2.26 Å, where Bi had 4 O at 2.17 to 2.50 Å, and lies 0.3 Å off the site. At a charge of −1, it has 4 O at 1.89 to 2.61 Å, where Bi had 4 O at 2.17 to 2.50 Å.", "At a charge of −1, DD-RSH-CAM leaves a force of 1.5 eV/Å, net of any in the perfect cell, on an atom, so that state might gain up to some tenths of an eV by relaxing."]}, "run_times": {"this_property": ["Our DFT code, r²SCAN DFPT permittivity and Born charges with their ground state (19 atoms, 54 k-points, further k-points of its own for the field's response): 12 s on 16 vCPUs (AMD EPYC).", "Our DFT code, RPA@r²SCAN dielectric matrix at one q-point with its ground state (19 atoms, 4 k-points, 1,216 empty bands, 150 eV screening cutoff): 25 s on 16 vCPUs (AMD EPYC).", "Our DFT code, DD-RSH-CAM single point (19 atoms, 54 k-points): 69 s on 16 vCPUs (AMD EPYC).", "Our DFT code, DD-RSH-CAM's screened stand-in single point with band energies (19 atoms, 54 k-points, bands at 3 k-points): 2.2 min on 16 vCPUs (AMD EPYC).", "Our DFT code, r²SCAN single point (19 atoms, 54 k-points): 9 s on 4 vCPUs (AMD EPYC).", "Our DFT code, r²SCAN single point (19 atoms, 144 k-points): 9 s on 16 vCPUs (AMD EPYC).", "Our DFT code, r²SCAN single point with band energies, 3 runs (19 atoms, 54 k-points): from 9 s (bands at 48 k-points) to 12 s (bands at 68 k-points) on 16 vCPUs (AMD EPYC), summing to 30 s.", "Our DFT code, r²SCAN single point with band energies (19 atoms, 80 k-points, bands at 4 k-points): 12 s on 4 vCPUs (AMD EPYC).", "Our DFT code, HSE06 single point with band energies (19 atoms, 54 k-points, bands at 3 k-points): 1.8 min on 16 vCPUs (AMD EPYC).", "Our DFT code, r²SCAN DFPT Γ-point phonons, permittivity and Born charges with their ground state (19 atoms, 54 k-points, further k-points of its own for the field's response): 49 s on 16 vCPUs (AMD EPYC).", "pydefect, finite-size charge corrections, 12 runs: 2 to 3 s each on 4 vCPUs, summing to 33 s.", "Its runs, timed or not, include those on the perfect crystal, and the semilocal search for the defect's structures."]}}